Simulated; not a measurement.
{"series": "Core levels after adsorption of O on metals with adsorbed O", "what_changes": "the metal, with its usual cover of O", "about": "These values are gathered from the members' own records, and the series may have further members that aren't given here. A pair of members is compared in the methods that have both. The methods disagree on it if two put it in opposite orders, each by more than any stated margin, and it's otherwise too close to tell if one is within that margin. Signs are counted likewise. A percentage is null where the mean size is within the margin. Agreement between methods doesn't show that they're right.", "quantities": [{"quantity": "O 1s binding energy from the Fermi level, in eV", "methods_and_checks": ["Plane-wave PAW DFT in VASP 6.6.1, as the difference of total energies with and without a core hole, corrected on a surface for the hole's periodic images. Each functional takes the same structure, which r²SCAN+rVV10 in our DFT code relaxed, mostly from a learned potential's proposal. Each element's binding energies are tied to one measured line, so the functionals' agreement on their size shows little, and it's their changes between members that test them. The runs have a frozen core, and on our test molecules r²SCAN's 2p shifts of Al, Si, P and S were on average 6 to 7% larger than all-electron PySCF's, by up to 0.6 eV, and some metals' were off by as large a share or more. A small shift whose initial- and final-state parts nearly cancel can be off by a larger one. A member with unlike atoms of an element gives the sort that its note names. Unless the quantity names an element, that atom can be of another element from one member to the next, as the one that binds comes first. Outside metals each face has its own zero, its vacuum level, so a change of binding energy between faces includes that of their potentials, and spectra wouldn't show it as it stands. Members can differ in their site and coverage, and their own records have the known errors."], "members": [{"member": "Ru(0001), with a quarter layer of O in hcp hollows (2×2)", "note": "1s of O, bonded to 3 Ru of the surface", "r²SCAN": 530.05, "RPBE": 530.18, "PBEsol": 530.4}, {"member": "Ir(111), with a quarter layer of O in fcc hollows (2×2)", "note": "1s of O, bonded to 3 Ir of the surface", "r²SCAN": 530.07, "RPBE": 530.23, "PBEsol": 530.44}], "agreement": {"margin": 0.1, "all methods": {"on_each_member's_sign": {"agree": 2, "disagree": 0}, "on_each_pair's_order": {"agree": 0, "disagree": 0, "too_close_to_tell": 1}}, "RPBE against r²SCAN": {"on_each_member's_sign": {"agree": 2, "disagree": 0}, "on_each_pair's_order": {"agree": 0, "disagree": 0, "too_close_to_tell": 1}, "mean_difference": 0.145, "mean_absolute_difference_as_percent_of_the_mean_size": 0.0, "mean_absolute_difference_in_changes_between_members_as_percent_of_their_mean_size": null}, "PBEsol against r²SCAN": {"on_each_member's_sign": {"agree": 2, "disagree": 0}, "on_each_pair's_order": {"agree": 0, "disagree": 0, "too_close_to_tell": 1}, "mean_difference": 0.36, "mean_absolute_difference_as_percent_of_the_mean_size": 0.1, "mean_absolute_difference_in_changes_between_members_as_percent_of_their_mean_size": null}}}, {"quantity": "shift from the substrate's own line, of a surface atom that the species has changed, in eV", "methods_and_checks": ["Plane-wave PAW DFT in VASP 6.6.1, as the difference of total energies with and without a core hole, corrected on a surface for the hole's periodic images. Each functional takes the same structure, which r²SCAN+rVV10 in our DFT code relaxed, mostly from a learned potential's proposal. Each element's binding energies are tied to one measured line, so the functionals' agreement on their size shows little, and it's their changes between members that test them. The runs have a frozen core, and on our test molecules r²SCAN's 2p shifts of Al, Si, P and S were on average 6 to 7% larger than all-electron PySCF's, by up to 0.6 eV, and some metals' were off by as large a share or more. A small shift whose initial- and final-state parts nearly cancel can be off by a larger one. A member with unlike atoms of an element gives the sort that its note names. Unless the quantity names an element, that atom can be of another element from one member to the next, as the one that binds comes first. Outside metals each face has its own zero, its vacuum level, so a change of binding energy between faces includes that of their potentials, and spectra wouldn't show it as it stands. Members can differ in their site and coverage, and their own records have the known errors."], "members": [{"member": "Ru(0001), with a quarter layer of O in hcp hollows (2×2)", "note": "3d5/2 of surface Ru bonded to 9 Ru, and to O of the species", "r²SCAN": 0.1, "RPBE": 0.07, "PBEsol": 0.08}, {"member": "Ir(111), with a quarter layer of O in fcc hollows (2×2)", "note": "4f7/2 of surface Ir bonded to 9 Ir, and to O of the species", "r²SCAN": -0.34, "RPBE": -0.32, "PBEsol": -0.31}], "agreement": {"margin": 0.1, "all methods": {"on_each_member's_sign": {"agree": 1, "disagree": 0, "too_close_to_tell": 1}, "on_each_pair's_order": {"agree": 1, "disagree": 0}}, "RPBE against r²SCAN": {"on_each_member's_sign": {"agree": 1, "disagree": 0, "too_close_to_tell": 1}, "on_each_pair's_order": {"agree": 1, "disagree": 0}, "mean_difference": -0.005, "mean_absolute_difference_as_percent_of_the_mean_size": 11.4, "mean_absolute_difference_in_changes_between_members_as_percent_of_their_mean_size": 11.4}, "PBEsol against r²SCAN": {"on_each_member's_sign": {"agree": 1, "disagree": 0, "too_close_to_tell": 1}, "on_each_pair's_order": {"agree": 1, "disagree": 0}, "mean_difference": 0.005, "mean_absolute_difference_as_percent_of_the_mean_size": 11.4, "mean_absolute_difference_in_changes_between_members_as_percent_of_their_mean_size": 11.4}}}]}